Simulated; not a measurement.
{"formula": "La2Ag3Au", "space_group": "Pmm2", "property": "optical response and colour of a metal", "method": {"name": "r²SCAN", "program": "dft", "known_error": "In our tests on 21 metals, its reflectance near 633 nm missed the measured one by 4 percentage points in the median, but by 19 to 28 in copper, TiN and AuAl₂, and in an earlier test by 38 in VN."}, "notes": ["The spectrum is that of independent particles, without local fields or spin–orbit coupling. The free electrons' damping isn't calculated, but taken as 0.1 eV. The transitions between bands are smeared by 0.1 eV, and their lifetimes, which would smooth peaks and dips, are left out.", "A reflectance is a flat surface's at normal incidence, and the colour is that of its mirror reflection in daylight. They and ε are means over polarisations. The film is free-standing and has that mean ε, and the sunlight is AM1.5G. The sphere is far smaller than the wavelength, and a value for a range is a mean over photon energy.", "r²SCAN puts the filled d bands of Ag too high, so any transitions from them begin too low, in a true metal by some tenths of an eV. r²SCAN misplaces the f levels of La, so the transitions from or to them are unreliable.", "The lowest plasmon is taken as the first energy at which ε₁ rises through zero with an ε₂ under 2, or under 5 if that zero is sharp. The strongest peak of energy loss can lie far higher. Over 8 eV ε₁ often grazes zero, so the plasmon can be many eV wide, and another zero could have counted. Its energy hasn't been tested against measurement."], "structure": {"cell": {"a": 3.735, "b": 4.773, "c": 8.288}, "sites": [["La", "1a", 0, 0, 0], ["La", "1b", 0, 0.5, 0.4792], ["Ag", "1c", 0.5, 0, 0.327], ["Ag", "1c", 0.5, 0, 0.6578], ["Ag", "1d", 0.5, 0.5, 0.8198], ["Au", "1d", 0.5, 0.5, 0.1547]], "relaxed_in": "r²SCAN", "starting_structure": "a calculated one from the Alexandria database"}, "values": {"unscreened_plasma_energy_of_free_electrons_eV": 4.27, "least_unscreened_plasma_energy_over_polarisations_eV": 3.72, "polarisation_of_plasmon_and_onset": "along b", "lowest_plasmon_eV": 10.52, "interband_onset_eV": null, "reflectance_percent": {"450 nm": 50, "550 nm": 57, "633 nm": 65, "650 nm": 68}, "permittivity_at_633_nm": {"ε1": -7.8, "ε2": 8.0}, "interband_ε2": {"0.5 eV": 52, "0.75 eV": 46, "1 eV": 43, "1.25 eV": 37, "1.5 eV": 18, "2 eV": 7.9, "3 eV": 5.1, "5 eV": 6.1}, "plasmonic_quality_−ε1/ε2_at_633_nm": 0.97, "colour_CIELAB": {"L*": 81, "a*": 0, "b*": 7, "C*": 7}, "sunlight_absorbed_by_an_opaque_piece_percent": 34, "daylight_through_a_10_nm_film_percent": 41, "width_of_hyperbolic_range_eV": 0.0, "absorption_of_a_small_sphere_in_water_um2_per_um3": {"400 to 700 nm": 36, "700 to 1350 nm": 3.8}, "mean_interband_ε2_from_800_to_2500_nm": 39}, "ground_state": {"method": "r²SCAN", "program": "dft", "energy_above_hull_meV_per_atom": 26, "magnetic_order": "none"}, "notes_on_the_results": {"notes": ["The free electrons' plasma energy is 4.27 eV (3.7 along a, 4.6 along b and 4.5 along c). The plasmon is given for light polarised along b, where the crystal conducts best. That polarisation's ε₁ first rises through zero at 3.22 eV, but with an ε₂ of 4.2 that is too damped to count as a plasmon. With such a loss a zero counts only if its width is under a fifth of its energy, and this one's width is 1.77 eV. The lowest zero that is sharp, or has little loss, is the plasmon at 10.52 eV.", "Up to 8 eV, the mean ε₂ of the transitions between bands has a local peak of 7.2 at 5.8 eV. For light polarised along b, the ε₂ of the transitions between bands is already over 1 at 0.3 eV, the lowest energy that is looked at, so no onset is given. A clear window, in which it stays under 1 just above the plasmon, is looked for only where the plasmon lies under 5 eV.", "At 633 nm, by axis, ε is −4.9 + 8.8i along a, −9.2 + 7.6i along b and −9.3 + 7.7i along c. Depending on the polarisation, it reflects 55% along a, 69% along b and 70% along c, a contrast of 15 points.", "Between 0.5 and 5 eV, a small sphere of it in water absorbs with its most prominent peak at 2.82 eV, where its cross-section for each volume is 61 μm² per μm³ and ε is −2.9 + 4.1i for the polarisation that absorbs most. The sphere's plasmon needs ε₁ near −3.5 and a small ε₂.", "From 4.72 eV to 5.84 eV, ε₁ is negative for one polarisation and positive for another, and that is the widest of several such stretches. But to count as hyperbolic it has to be larger in size than ε₂ in both, and no such range is 0.05 eV wide. Within that stretch it comes nearest at 5.16 eV, where ε is −1.2 + 5.5i along a, 1.9 + 6.4i along b and 2.1 + 6.0i along c."]}, "run_times": {"this_property": ["r²SCAN single point with independent-particle optics (6 atoms, 392 k-points, 196-point k-mesh for the optics, 118 bands, k·p interpolation between the k-points): 87 s on 4 vCPUs (AMD EPYC)."]}}